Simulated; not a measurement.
{"formula": "Ti2TaSi2", "space_group": "P4/mbm", "property": "relaxed structure and formation energy", "method": {"name": "r²SCAN", "program": "dft", "known_error": "On alloys and other crystals with few anions or none in our tests, it missed measured formation enthalpies by 0.05 eV per atom and volumes by 1.5% on average. Its competing phases and elements may have used any of our builds. Put on one zero, their energies agreed within 0.13 meV per atom in nine of ten, but about one magnetic run in fifty ended in another state."}, "notes": ["A learned potential took the relaxation's first steps, and DFT finished it. No distortion of lower symmetry was looked for, except any that an order of spins or orbitals brings, so the crystal may be unstable against one.", "The values with spin–orbit coupling rest on a further run, with no atom moved. All the others leave it out.", "The hull is built from a list of measured and predicted phases of these elements, in the same method. Most of those were relaxed by a learned potential and then loosely by DFT, which in a few left the potential's cell as it was.", "In our tests the cohesive energies of 22 transition metals missed by 0.4 eV per atom on average, and a compound carries its elements' errors in proportion.", "The states at the Fermi level are averaged over about 0.1 eV.", "The formation energy is relative to ω-Ti (lower in r²SCAN than its usual form), bcc Ta and diamond Si.", "Our list of phases has no other structure of this formula, so none was compared."], "values": {"formation_energy_eV_per_atom": -0.79, "energy_above_hull_meV_per_atom": 0, "cohesive_energy_eV_per_atom": 6.12, "band_gap_eV": 0.0, "states_at_fermi_level_per_eV_per_atom": 0.41, "unenhanced_sommerfeld_coefficient_mJ_per_K2_per_mol_of_atoms": 0.97, "density_g_per_cm3": 7.27, "volume_Å3_per_atom": 15.2, "magnetic_order": "none", "formation_energy_with_spin_orbit_eV_per_atom": -0.79, "band_gap_with_spin_orbit_eV": 0.0, "states_at_fermi_level_with_spin_orbit_per_eV_per_atom": 0.42, "dimensions_of_bonding": 3, "is_polar": false, "nearest_neighbours_Å": {"Si–Si": 2.38, "Ti–Si": 2.55, "Ta–Si": 2.64}, "neighbours": {"Ti": "6 Si (2 at 2.55 and 4 at 2.64 Å), 4 Ta at 3.00 Å and 1 Ti at 3.26 Å", "Ta": "4 Si at 2.64 Å, 8 Ti at 3.00 Å and 2 Ta at 3.40 Å", "Si": "1 Si at 2.38 Å, 6 Ti (2 at 2.55 and 4 at 2.64 Å) and 2 Ta at 2.64 Å"}, "lowest_mixture_of_other_formulas": [{"formula": "Ti3Ta3Si4", "space_group": "Amm2", "share_of_atoms": 0.667, "formation_energy_eV_per_atom": -0.772, "structure_is_by_analogy": true}, {"formula": "Ti5Si3", "space_group": "P6_3/mcm", "share_of_atoms": 0.213, "formation_energy_eV_per_atom": -0.802, "structure_is_from": "the Materials Project"}, {"formula": "Ti5Si4", "space_group": "P4_12_12", "share_of_atoms": 0.12, "formation_energy_eV_per_atom": -0.819, "structure_is_from": "the Materials Project"}], "energy_above_that_mixture_meV_per_atom": -6}, "structure": {"cell": {"a": 6.684, "c": 3.403}, "sites": [["Ti", "4g", 0.1727, 0.6727, 0], ["Ta", "2b", 0, 0, 0.5], ["Si", "4h", 0.3739, 0.8739, 0.5]], "relaxed_in": "r²SCAN", "before_relaxation": {"source": "a calculated one from the Open Quantum Materials Database", "space_group": "P4/mbm", "cell": {"a": 6.717, "c": 3.395}, "sites": [["Ti", "4g", 0.1726, 0.6726, 0], ["Ta", "2b", 0, 0, 0.5], ["Si", "4h", 0.3736, 0.8736, 0.5]]}}, "notes_on_the_results": {"notes": ["The relaxed crystal is itself among the listed phases, one from OQMD.", "No lower state came from starting with parallel or opposed spins."]}, "run_times": {"relaxation_and_ground_state": ["The learned potential PET-MAD, first guess at the structure, which DFT may not use (10 atoms): 14 s on 4 vCPUs (AMD EPYC).", "r²SCAN single point, 11 runs: from 4 s (10 atoms, 216 k-points, light settings) to 32 s (20 atoms, 108 k-points, spin-polarised, light settings) on 4 vCPUs, summing to 2.4 min.", "r²SCAN relaxation, 2 runs (10 atoms): 12 s (252 k-points, 5 steps) and 85 s (576 k-points, 4 steps) on 4 vCPUs (AMD EPYC).", "r²SCAN single point with band energies (10 atoms, 300 k-points, bands at 158 k-points): 11 s on 4 vCPUs (AMD EPYC 9R45).", "r²SCAN single point with density of states (10 atoms, 108 k-points, 864-point k-mesh for the density of states): 9 s on 4 vCPUs (AMD EPYC 9R45).", "r²SCAN+SOC single point with density of states (10 atoms, 108 k-points, 864-point k-mesh for the density of states): 54 s on 4 vCPUs (Intel Xeon Platinum 8488C).", "Together these used 22 vCPU-minutes."]}}